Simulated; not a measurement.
{"formula": "AgCu2PS4", "space_group": "I-42m", "property": "electronic permittivity and Born charges", "method": {"name": "HSE06 perturbation theory, with the ions held, on the structure from r²SCAN", "program": "dft", "known_error": "In our tests of HSE06 on 19 crystals without moments, the electronic permittivity was typically 2% from the measured one, and at worst 35% too low."}, "notes": ["Those differ slightly, which adds to the error of any difference between the runs, and can by itself fail a check.", "The indices and the reflectance, at normal incidence, hold well below the gap and above the vibrations, and the polarisability is by Clausius and Mossotti's relation. A single permittivity is a mean over directions, and the single index and the reflectance follow from the mean electronic permittivity. The principal indices are listed lowest first, and the birefringence is their spread.", "Tensors have x along a and y in the plane of a and b, and a Born tensor is that of the atom at its site's listed position, with a row for each direction of the field.", "The structure's stability wasn't tested in HSE06.", "The remaining notes are on the crystal's structure and ground state.", "r²SCAN puts Cu's and Ag's filled d levels too high, so such a compound's gap is typically 0.6 to 1.1 eV too narrow, and can close."], "structure": {"cell": {"a": 5.503, "c": 9.73}, "sites": [["Ag", "2a", 0, 0, 0], ["Cu", "4d", 0, 0.5, 0.25], ["P", "2b", 0, 0, 0.5], ["S", "8i", 0.2139, 0.2139, 0.3722]], "relaxed_in": "r²SCAN", "starting_structure": "a calculated one from the Alexandria database"}, "values": {"electronic_permittivity": 6.77, "refractive_index": 2.6, "principal_refractive_indices": [2.591, 2.607, 2.607], "birefringence": 0.016, "reflectance_below_the_gap": 0.198, "electronic_polarisability_Å3_per_formula_unit": 23.1, "electronic_permittivity_tensor": [[6.8, 0, 0], [0, 6.8, 0], [0, 0, 6.71]], "born_charges_e": [{"site": "Ag", "mean": 1.09, "tensor": [[1.28, 0, 0], [0, 1.28, 0], [0, 0, 0.72]]}, {"site": "Cu", "mean": 0.78, "tensor": [[0.78, -0.17, 0], [0.17, 0.78, 0], [0, 0, 0.79]]}, {"site": "P", "mean": 3.0, "tensor": [[2.87, 0, 0], [0, 2.87, 0], [0, 0, 3.28]]}, {"site": "S", "mean": -1.42, "tensor": [[-1.43, -0.53, 0.38], [-0.53, -1.43, 0.38], [0.43, 0.43, -1.4]]}]}, "ground_state": {"method": "r²SCAN", "program": "dft", "energy_above_hull_meV_per_atom": 0, "magnetic_order": "none"}, "notes_on_the_results": {"notes": ["The field's first k-mesh was too coarse, so HSE06's response is from a finer one."]}, "run_times": {"this_property": ["HSE06 single point (8 atoms, 32 k-points): 11 s on 16 vCPUs (AMD EPYC).", "HSE06 DFPT permittivity and Born charges with their ground state (8 atoms, 32 k-points): 5.3 min on 16 vCPUs (AMD EPYC).", "HSE06 DFPT permittivity and Born charges with their ground state (8 atoms, 5×5×5 k-mesh, 6×6×6 k-mesh for the field's response in a reduced basis, 10×10×10 k-mesh for the sum of the electric susceptibility, 3×3×3 k-mesh for the exact exchange in that response): 8.6 min on 32 vCPUs (AMD EPYC).", "r²SCAN DFPT permittivity and Born charges with their ground state (8 atoms, 32 k-points): 68 s on 4 vCPUs (AMD EPYC).", "r²SCAN DFPT permittivity and Born charges with their ground state (8 atoms, 5×5×5 k-mesh, further k-points of its own for the field's response): 19 s on 16 vCPUs (AMD EPYC).", "Together these used 6.2 vCPU-hours."]}}